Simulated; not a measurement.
{"formula": "Ba12Sb5P2", "space_group": "C2/m", "property": "Bader charges", "method": {"name": "r²SCAN+rVV10, with Bader's analysis of the density", "program": "our DFT code", "known_error": "In our tests on over 100 crystals, our DFT code's and VASP's mean charges of an element differed by 0.01 e in the median, and by about 0.3 e at most, in perchlorates, where our DFT code's match a calculation with all the electrons."}, "notes": ["Sites are numbered by element in the order of the structure's list, and are given only where an element's atoms differ by 0.05 e or more.", "A Bader charge is not an oxidation state: in a salt it's usually smaller, and in an alloy it also counts how the atoms share the space.", "Our own script averages the atoms' charges, and gives any maximum of the density on a bond between two like atoms of a non-metal or metalloid to those atoms.", "Electrons between the atoms, as in an electride, count as an atom's unless the density has a maximum there.", "The values leave out spin–orbit coupling."], "caution": "The crystal's structure or ground state is in some doubt; see the notes after the results.", "structure": {"cell": {"a": 18.908, "b": 8.967, "c": 11.115, "beta": 106.35}, "sites": [["Ba", "4i", 0.022, 0, 0.3182], ["Ba", "4i", 0.4979, 0, 0.2943], ["Ba", "8j", 0.1484, 0.2536, 0.0709], ["Ba", "8j", 0.1747, 0.2735, 0.5899], ["Sb", "2a", 0, 0, 0], ["Sb", "4i", 0.3032, 0, 0.1414], ["Sb", "4i", 0.3129, 0, 0.6697], ["P", "4h", 0, 0.2503, 0.5]], "relaxed_in": "r²SCAN+rVV10", "starting_structure": "a calculated one from the Alexandria database"}, "values": {"mean_charges_e": {"Ba": 1.19, "Sb": -2.04, "P": -1.92}, "charges_of_unlike_sites_e": {"Ba1": 1.0, "Ba2": 1.21, "Ba3": 1.25, "Ba4": 1.2, "Sb1": -2.06, "Sb2": -2.01, "Sb3": -2.05}, "mean_basin_volumes_Å3": {"Ba": 37.9, "Sb": 69.8, "P": 45.0}, "electrons_outside_the_atoms_per_formula_unit": 0.21}, "ground_state": {"method": "r²SCAN+rVV10", "program": "our DFT code", "energy_above_hull_meV_per_atom": 101, "magnetic_order": "ferromagnetic", "kind_of_order_is_decided_in_this_method": false}, "notes_on_the_results": {"notes": ["The density has maxima away from the nuclei, whose 0.21 electrons per formula unit belong to no atom.", "The remaining notes are on the crystal's structure and ground state.", "The magnetic order is undecided, since the lowest states are too close to rank with confidence. DFT often gives a metal weak moments that the real one lacks, so this one's may not be real."]}, "run_times": {"this_property": ["Our DFT code, r²SCAN+rVV10 single point with Bader charges (19 atoms, 120 k-points, spin-polarised): 5.5 min on 16 vCPUs (Intel Xeon)."]}}